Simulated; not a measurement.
{"formula": "WFe5", "space_group": "P4/mmm", "property": "relaxed structure and formation energy", "method": {"name": "r²SCAN", "program": "dft", "known_error": "On magnetic metals in our tests, it missed measured formation enthalpies by 0.08 eV per atom and volumes by 2% on average. Its competing phases and elements may have used any of our builds. Put on one zero, their energies agreed within 0.13 meV per atom in nine of ten, but about one magnetic run in fifty ended in another state."}, "notes": ["A learned potential took the relaxation's first steps, and DFT finished it. No distortion of lower symmetry was looked for, except any that an order of spins or orbitals brings, so the crystal may be unstable against one.", "The values with spin–orbit coupling rest on a further run, with no atom moved and the spins started along c. All the others leave it out.", "The hull is built from a list of measured and predicted phases of these elements, in the same method. Most of those were relaxed by a learned potential and then loosely by DFT, which in a few left the potential's cell as it was.", "In our tests the cohesive energies of 22 transition metals missed by 0.4 eV per atom on average, and a compound carries its elements' errors in proportion.", "The states at the Fermi level are averaged over about 0.1 eV.", "A label such as Fe1 counts that element's sites, in the structure's order.", "The formation energy is relative to bcc W and ferromagnetic bcc Fe.", "Our list of phases has no other structure of this formula, so none was compared.", "r²SCAN puts the magnetic metals Cr, Fe and Co too low in energy beside many of their compounds, so one that has been made can seem unstable, most of all where that element is among its competing phases. In our tests, the formation energies of CoSb, Co₂P, Zr₂Co, HfCo₂, FeGe, FeSi and Cr₃Si lay about 0.1 to 0.2 eV per atom above measured ones, but those of Pt's alloys with Cr or Fe (CrPt₃, FePt, FePt₃ and Fe₃Pt) lay about as far below.", "r²SCAN can give a metal moments that are too large, or that the real one lacks, and can choose the wrong order."], "structure": {"cell": {"a": 2.901, "c": 8.732}, "sites": [["W", "1a", 0, 0, 0], ["Fe", "1d", 0.5, 0.5, 0.5], ["Fe", "2g", 0, 0, 0.3377], ["Fe", "2h", 0.5, 0.5, 0.1792]], "relaxed_in": "r²SCAN", "before_relaxation": {"source": "a calculated one from the Alexandria database", "space_group": "P4/mmm", "cell": {"a": 2.915, "c": 8.659}, "sites": [["W", "1a", 0, 0, 0], ["Fe", "1d", 0.5, 0.5, 0.5], ["Fe", "2g", 0, 0, 0.3385], ["Fe", "2h", 0.5, 0.5, 0.1788]]}}, "values": {"formation_energy_eV_per_atom": 0.072, "energy_above_hull_meV_per_atom": 72, "cohesive_energy_eV_per_atom": 5.14, "band_gap_eV": 0.0, "states_at_fermi_level_per_eV_per_atom": 0.68, "unenhanced_sommerfeld_coefficient_mJ_per_K2_per_mol_of_atoms": 1.6, "density_g_per_cm3": 10.46, "volume_Å3_per_atom": 12.25, "magnetic_order": "ferromagnetic", "kind_of_order_is_decided_in_this_method": true, "net_moment_μB_per_formula_unit": 11.64, "formation_energy_with_spin_orbit_eV_per_atom": 0.075, "band_gap_with_spin_orbit_eV": 0.0, "states_at_fermi_level_with_spin_orbit_per_eV_per_atom": 0.66, "dimensions_of_bonding": 3, "is_polar": false, "nearest_neighbours_Å": {"Fe–Fe": 2.47, "W–Fe": 2.58}, "neighbours": {"W": "10 Fe (8 at 2.58 and 2 at 2.95 Å) and 4 W at 2.90 Å", "Fe1": "14 Fe (8 at 2.49, 2 at 2.80 and 4 at 2.90 Å)", "Fe2": "13 Fe (8 at 2.47 to 2.49 and 5 at 2.83 to 2.90 Å) and 1 W at 2.95 Å", "Fe3": "9 Fe (4 at 2.47, 1 at 2.80 and 4 at 2.90 Å) and 4 W at 2.58 Å"}, "lowest_mixture_of_other_formulas": [{"formula": "Fe", "share_of_atoms": 0.833}, {"formula": "W", "share_of_atoms": 0.167}], "energy_above_that_mixture_meV_per_atom": 72}, "notes_on_the_results": {"notes": ["The relaxed crystal is itself among the listed phases, one from Alexandria."]}, "run_times": {"relaxation_and_ground_state": ["The learned potential PET-OMat, first guess at the structure, which DFT may not use (6 atoms): 8 s on 4 vCPUs (AMD EPYC).", "r²SCAN single point, 7 runs (6 atoms, spin-polarised): from 15 s (128 k-points) to 93 s (432 k-points, light settings) on 4 vCPUs (AMD EPYC), summing to 3.4 min.", "r²SCAN relaxation (6 atoms, 486 k-points, spin-polarised, 5 steps): 16 s on 4 vCPUs (AMD EPYC).", "r²SCAN relaxation, 4 runs (spin-polarised): from 11 s (6 atoms, 1,152 k-points, 4 steps) to 25 s (12 atoms, 576 k-points, 5 steps) on 16 vCPUs (AMD EPYC), summing to 67 s.", "r²SCAN single point, 28 runs: from 6 s (6 atoms, 432 k-points, light settings) to 33 s (12 atoms, 256 k-points, spin-polarised, light settings) on 4 vCPUs (AMD EPYC), summing to 8.1 min.", "r²SCAN single point, 6 runs (spin-polarised): from 7 s (12 atoms, 256 k-points, light settings) to 20 s (12 atoms, 576 k-points) on 16 vCPUs (AMD EPYC), summing to 72 s.", "r²SCAN single point with band energies (6 atoms, 1,152 k-points, bands at 288 k-points, spin-polarised): 14 s on 16 vCPUs (AMD EPYC).", "r²SCAN single point with density of states (6 atoms, 288 k-points, 2,304-point k-mesh for the density of states, spin-polarised): 26 s on 4 vCPUs (AMD EPYC).", "r²SCAN+SOC single point with density of states (6 atoms, 288 k-points, 2,304-point k-mesh for the density of states): 22 s on 16 vCPUs (AMD EPYC).", "Together these used 96 vCPU-minutes."]}}